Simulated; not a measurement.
{"formula": "Na2Mg3Cl8", "space_group": "R-3m", "property": "relaxed structure and formation energy", "method": {"name": "r²SCAN", "program": "dft", "known_error": "On oxides and halides in our tests, it missed measured formation enthalpies by 0.07 eV per atom and volumes by 1% on average. Its competing phases and elements may have used any of our builds. Put on one zero, their energies agreed within 0.13 meV per atom in nine of ten, but about one magnetic run in fifty ended in another state."}, "notes": ["A learned potential took the relaxation's first steps, and DFT finished it. No distortion of lower symmetry was looked for, except any that an order of spins or orbitals brings, so the crystal may be unstable against one.", "The hull is built from a list of measured and predicted phases of these elements, in the same method. Most of those were relaxed by a learned potential and then loosely by DFT, which in a few left the potential's cell as it was.", "A label such as Cl1 counts that element's sites, in the structure's order.", "The formation energy is relative to bcc Na, hcp Mg and Cl₂ molecules.", "Our list of phases has no other structure of this formula, so none was compared.", "The gap of a halide in r²SCAN is typically 25 to 35% too narrow, by our tests."], "values": {"formation_energy_eV_per_atom": -2.145, "energy_above_hull_meV_per_atom": 1, "cohesive_energy_eV_per_atom": 3.5, "band_gap_eV": 5.96, "gap_is_direct": false, "least_direct_gap_eV": 6.04, "density_g_per_cm3": 2.19, "volume_Å3_per_atom": 23.44, "magnetic_order": "none", "dimensions_of_bonding": 3, "is_polar": false, "nearest_neighbours_Å": {"Mg–Cl": 2.51, "Na–Cl": 2.79}, "neighbours": {"Na": "6 Cl (3 at 2.79 and 3 at 2.85 Å) [NaCl₆ trigonal prism]", "Mg": "6 Cl (4 at 2.51 and 2 at 2.53 Å) [MgCl₆ octahedron, angles 86 to 94°]", "Cl1": "3 Mg at 2.53 Å", "Cl2": "2 Mg at 2.51 Å (94° apart) and 2 Na at 2.79 and 2.85 Å"}, "shortest_distances_of_other_pairs_Å": {"Mg–Mg": 3.68}, "lowest_mixture_of_other_formulas": [{"formula": "MgCl2", "space_group": "R-3m", "share_of_atoms": 0.615, "formation_energy_eV_per_atom": -2.164, "structure_is_from": "the Materials Project"}, {"formula": "Na6MgCl8", "space_group": "Fm-3m", "share_of_atoms": 0.385, "formation_energy_eV_per_atom": -2.116, "structure_is_from": "the Materials Project"}], "energy_above_that_mixture_meV_per_atom": 1}, "structure": {"cell": {"a": 7.353, "c": 19.523}, "sites": [["Na", "6c", 0, 0, 0.3417], ["Mg", "9d", 0.5, 0, 0.5], ["Cl", "6c", 0, 0, 0.0963], ["Cl", "18h", 0.1585, 0.8415, 0.2388]], "relaxed_in": "r²SCAN", "before_relaxation": {"source": "a calculated one, made by putting other elements into a structure from the Materials Project or the Crystallography Open Database and relaxing it with the learned potential PET-OMat", "space_group": "R-3m", "cell": {"a": 7.436, "c": 19.735}, "sites": [["Na", "6c", 0, 0, 0.3424], ["Mg", "9d", 0.5, 0, 0.5], ["Cl", "6c", 0, 0, 0.0969], ["Cl", "18h", 0.1577, 0.8423, 0.2384]]}}, "notes_on_the_results": {"notes": ["Through its 6 Cl, Na shares edges with 3 Na and 3 Mg, and corners with 6 Mg. Through its 6 Cl, Mg shares edges with 2 Na and 4 Mg, and corners with 4 Na.", "The relaxed crystal is itself among the listed phases, one from OQMD.", "No moments survive from a start with parallel spins.", "The band gap is indirect, from the zone-boundary point k = (0, 0.5, 1) to Γ. The least direct gap lies at Γ. Here k is in the reciprocal axes of the conventional cell."]}, "run_times": {"relaxation_and_ground_state": ["r²SCAN single point, 2 runs (13 atoms): 14 s (5×5×5 k-mesh) and 16 s (3×3×3 k-mesh, spin-polarised) on 4 vCPUs (Intel Xeon).", "r²SCAN relaxation (13 atoms, 3×3×3 k-mesh, 4 steps): 17 s on 4 vCPUs (Intel Xeon).", "r²SCAN single point with band energies, 2 runs (13 atoms, 3×3×3 k-mesh): 11 s (bands at 8 k-points) and 25 s (bands at 33 k-points) on 4 vCPUs (Intel Xeon).", "Together these used 5.5 vCPU-minutes."]}}